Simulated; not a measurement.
{"material": "β-AlIn₀.₅Ga₀.₅O₃/β-Al₀.₂₅Ga₁.₇₅O₃ on β-Ga₂O₃(010)", "family": "junctions of β-Ga₂O₃'s alloys", "design": {"substrate": "beta-Ga2O3", "face": "010", "first": "beta-AlIn0.5Ga0.5O3", "second": "beta-Al0.25Ga1.75O3"}, "junction": "β-AlIn₀.₅Ga₀.₅O₃/β-Al₀.₂₅Ga₁.₇₅O₃ on β-Ga₂O₃(010)", "structure": "β-gallia", "substrate": "β-Ga₂O₃", "face": "(010)", "method": {"program": "dft", "version": "0.2.0 for most permittivities and relaxations of superlattices", "settings": "PAW at 520 eV. Each layer is relaxed in r²SCAN as a strained bulk crystal. Its band edges are those of a dielectric-dependent hybrid, which is PBE0 with its share of exact exchange set once to the inverse of the layer's electronic permittivity in r²SCAN. r²SCAN adds the shifts from a finer k-mesh and from spin–orbit coupling. The potentials at the atoms of an r²SCAN superlattice line up the two layers, whose middles are held while the interfaces relax, and the barriers are the mean of its two interfaces'."}, "check_against_measurements": {"summary": "The barrier for electrons was compared with 10 measured junctions of β-(Al,Ga)₂O₃ on β-Ga₂O₃ (Bhuiyan et al., 2020, 2021 and 2023; Wakabayashi et al., 2018), each a valence offset from photoemission plus measured gaps, with up to 52% Al, which was rounded to eighths. Its mean error was 0.07 eV in a value and 0.12 eV in a change between two junctions, but nine of the ten come from one laboratory and are uncertain by 0.15 to 0.2 eV, and four are on (100), which isn't offered here since its calculated value depends by up to 0.2 eV on where the alloy's cell is cut. The barrier for holes, on which the type of alignment rests, failed its check, and the face's effect, alloys with In or more Al, other substrates and the gaps are unchecked.", "properties": {"barrier for electrons": {"bar": "met", "least_change_taken_as_resolved": "0.2 eV"}}, "failed": {"barrier for holes": "an error in a change of 0.133 eV, against a bar of 0.06 and 0.125 for predicting no change"}}, "warnings": "An alloy is one small ordered cell, the interfaces are undoped, and the atoms don't vibrate. Whether a layer could be grown, or would relax its strain, separate or take another structure, is untested.", "definitions": "The barrier for electrons is the second layer's conduction edge less the first's, and that for holes is the first's valence edge less the second's. Of the four methods, the last is the result, and the only one that the check against measurements speaks of. The substrate only sets the lattice in the plane. Strain is positive under tension, against a lattice that in an alloy is interpolated linearly between calculated ones.", "barriers_from_the_first_layer_into_the_second_eV": {"r²SCAN": {"electrons": 0.171, "holes": 0.035}, "HSE06": {"electrons": 0.247, "holes": 0.039}, "dielectric-dependent hybrid": {"electrons": 0.192, "holes": -0.089}, "that hybrid with spin–orbit coupling": {"electrons": 0.192, "holes": -0.09}}, "calculated_alignment": "between straddling and staggered, as one barrier is under 0.1 eV", "layers": [{"material": "β-AlIn₀.₅Ga₀.₅O₃", "is_an_ordered_model_of_an_alloy": true, "strains_along_the_cell_vectors_in_the_plane_percent": [-0.17, -1.14], "principal_strains_in_the_plane_percent": [-1.73, 0.08], "strain_along_the_growth_percent": 0.96, "mean_bonds_A": {"In–O": 2.13, "Al–O": 1.974, "Al–O in tetrahedra": 1.788, "Ga–O in tetrahedra": 1.831}, "electronic_permittivity_r2scan": 3.44, "share_of_exact_exchange": 0.291, "orbitals_of_the_edges_r2scan": {"valence": {"O 2p": 0.969, "Al 3p": 0.019}, "conduction": {"O 2s": 0.266, "O 2p": 0.131, "In 5s": 0.223, "In 5p": 0.022, "Al 3s": 0.105, "Al 3p": 0.01, "Ga 4s": 0.237, "Ga 4p": 0.007}}, "gap_eV": {"r²SCAN": 2.948, "HSE06": 4.006, "dielectric-dependent hybrid": 5.136, "that hybrid with spin–orbit coupling": 5.138}, "structure_before_relaxing_A": {"symbols": ["O", "O", "O", "O", "O", "O", "O", "O", "O", "O", "O", "O", "In", "In", "Al", "Al", "Al", "Al", "Ga", "Ga"], "cell": [[5.809, 0.0, 0.0], [-2.925066, 11.899769, 0.0], [0.0, 0.0, 3.083412]], "positions": [[0.156354, 1.963462, 0.0], [2.764431, 2.05866, 0.0], [0.04208, 5.902285, 0.0], [2.841854, 5.997484, 0.0], [0.119503, 9.841109, 0.0], [2.72758, 9.936307, 0.0], [4.304387, 0.047599, 1.541706], [1.582036, 3.891225, 1.541706], [4.190113, 3.986423, 1.541706], [-1.306179, 7.913346, 1.541706], [1.301898, 8.008545, 1.541706], [-1.420453, 11.85217, 1.541706], [2.990452, 4.045922, 0.0], [-0.106518, 7.853848, 0.0], [1.356015, 1.903963, 1.541706], [1.527919, 9.995806, 1.541706], [4.354899, 1.070979, 0.0], [-1.470965, 10.82879, 0.0], [-0.008432, 4.878905, 1.541706], [2.892366, 7.020864, 1.541706]]}, "structure_after_relaxing_A": {"symbols": ["O", "O", "O", "O", "O", "O", "O", "O", "O", "O", "O", "O", "In", "In", "Al", "Al", "Al", "Al", "Ga", "Ga"], "cell": [[5.809, 0.0, 0.0], [-2.925066, 11.899769, 0.0], [0.0, 0.0, 3.097557]], "positions": [[0.161857, 1.731198, -0.0], [2.725198, 1.808885, 0.0], [0.069873, 5.792315, -0.0], [2.814061, 6.107454, 0.0], [0.158736, 10.090884, 0.0], [2.722077, 10.168571, 0.0], [4.331696, 0.122377, 1.548778], [1.455444, 3.647594, 1.548778], [4.300313, 3.839782, 1.548778], [-1.416379, 8.059987, 1.548778], [1.42849, 8.252175, 1.548778], [-1.447762, 11.777393, 1.548778], [2.933658, 3.960176, -0.0], [-0.049723, 7.939593, 0.0], [1.29418, 1.700767, 1.548778], [1.589755, 10.199002, 1.548778], [4.345031, 0.993304, 0.0], [-1.461097, 10.906465, -0.0], [0.009934, 4.787924, 1.548778], [2.874, 7.111845, 1.548778]]}}, {"material": "β-Al₀.₂₅Ga₁.₇₅O₃", "is_an_ordered_model_of_an_alloy": true, "strains_along_the_cell_vectors_in_the_plane_percent": [0.41, 0.46], "principal_strains_in_the_plane_percent": [0.41, 0.48], "strain_along_the_growth_percent": -0.43, "mean_bonds_A": {"Al–O": 1.945, "Ga–O": 1.997, "Ga–O in tetrahedra": 1.846}, "electronic_permittivity_r2scan": 3.67, "share_of_exact_exchange": 0.272, "orbitals_of_the_edges_r2scan": {"valence": {"O 2p": 0.985, "Ga 4p": 0.006, "Ga 3d": 0.006}, "conduction": {"O 2s": 0.312, "O 2p": 0.026, "Al 3s": 0.039, "Ga 4s": 0.607, "Ga 4p": 0.015}}, "gap_eV": {"r²SCAN": 3.154, "HSE06": 4.292, "dielectric-dependent hybrid": 5.239, "that hybrid with spin–orbit coupling": 5.24}, "structure_before_relaxing_A": {"symbols": ["O", "O", "O", "O", "O", "O", "O", "O", "O", "O", "O", "O", "Al", "Ga", "Ga", "Ga", "Ga", "Ga", "Ga", "Ga"], "cell": [[5.809, 0.0, 0.0], [-2.925066, 11.899769, 0.0], [0.0, 0.0, 3.014985]], "positions": [[0.156354, 1.963462, 0.0], [2.764431, 2.05866, 0.0], [0.04208, 5.902285, 0.0], [2.841854, 5.997484, 0.0], [0.119503, 9.841109, 0.0], [2.72758, 9.936307, 0.0], [4.304387, 0.047599, 1.507493], [1.582036, 3.891225, 1.507493], [4.190113, 3.986423, 1.507493], [-1.306179, 7.913346, 1.507493], [1.301898, 8.008545, 1.507493], [-1.420453, 11.85217, 1.507493], [2.990452, 4.045922, 0.0], [-0.106518, 7.853848, 0.0], [1.356015, 1.903963, 1.507493], [1.527919, 9.995806, 1.507493], [4.354899, 1.070979, 0.0], [-1.470965, 10.82879, 0.0], [-0.008432, 4.878905, 1.507493], [2.892366, 7.020864, 1.507493]]}, "structure_after_relaxing_A": {"symbols": ["O", "O", "O", "O", "O", "O", "O", "O", "O", "O", "O", "O", "Al", "Ga", "Ga", "Ga", "Ga", "Ga", "Ga", "Ga"], "cell": [[5.809, 0.0, 0.0], [-2.925066, 11.899769, 0.0], [0.0, 0.0, 3.009877]], "positions": [[0.160487, 1.993425, 0.0], [2.79136, 2.129432, 0.0], [0.03143, 5.880489, 0.0], [2.842587, 5.92308, 0.0], [0.115785, 9.829417, 0.0], [2.735962, 9.956781, 0.0], [4.311138, 0.058715, 1.504938], [1.615019, 3.909708, 1.504938], [4.132336, 4.01775, 1.504938], [-1.324289, 7.877501, 1.504938], [1.308981, 7.993755, 1.504938], [-1.411767, 11.883042, 1.504938], [2.973799, 4.062206, 0.0], [-0.103024, 7.811971, 0.0], [1.385064, 1.917858, 1.504938], [1.520453, 10.008525, 1.504938], [4.359147, 1.108296, 0.0], [-1.46156, 10.830242, 0.0], [-0.025392, 4.829126, 1.504938], [2.881826, 6.976373, 1.504938]]}}], "superlattice": {"thicknesses_A": {"β-Al₀.₂₅Ga₁.₇₅O₃": 10.5, "β-AlIn₀.₅Ga₀.₅O₃": 10.8}, "atoms_held": [2, 5, 9, 12, 16, 19, 22, 25, 29, 32, 36, 39, 44, 47, 50, 53, 58, 61, 64, 67, 71, 74, 78, 81, 85, 88, 93, 96, 100, 103, 107, 110, 113, 116, 121, 124, 127, 130, 135, 138], "structure_before_relaxing_A": {"symbols": ["O", "O", "O", "O", "O", "O", "O", "O", "O", "O", "O", "O", "O", "O", "O", "O", "O", "O", "O", "O", "O", "O", "O", "O", "O", "O", "O", "O", "O", "O", "O", "O", "O", "O", "O", "O", "O", "O", "O", "O", "O", "O", "Al", "Al", "Al", "Al", "Ga", "Ga", "Ga", "Ga", "Ga", "Ga", "Ga", "Ga", "Ga", "Ga", "Ga", "Ga", "Ga", "Ga", "Ga", "Ga", "Ga", "Ga", "Ga", "Ga", "Ga", "Ga", "Ga", "Ga", "O", "O", "O", "O", "O", "O", "O", "O", "O", "O", "O", "O", "O", "O", "O", "O", "O", "O", "O", "O", "O", "O", "O", "O", "O", "O", "O", "O", "O", "O", "O", "O", "O", "O", "O", "O", "O", "O", "O", "O", "O", "O", "In", "In", "In", "In", "In", "In", "In", "Al", "Al", "Al", "Al", "Al", "Al", "Al", "Al", "Al", "Al", "Al", "Al", "Al", "Al", "Ga", "Ga", "Ga", "Ga", "Ga", "Ga", "Ga"], "cell": [[5.809, 0.0, 0.0], [-2.925066, 11.899769, 0.0], [0.0, 0.0, 21.376019]], "positions": [[0.160487, 1.993425, 0.0], [0.160487, 1.993425, 3.009877], [0.160487, 1.993425, 6.019754], [0.160487, 1.993425, 9.029631], [2.79136, 2.129432, 3.009877], [2.79136, 2.129432, 6.019754], [2.79136, 2.129432, 9.029631], [0.03143, 5.880489, 0.0], [0.03143, 5.880489, 3.009877], [0.03143, 5.880489, 6.019754], [0.03143, 5.880489, 9.029631], [2.842587, 5.92308, 3.009877], [2.842587, 5.92308, 6.019754], [2.842587, 5.92308, 9.029631], [0.115785, 9.829417, 0.0], [0.115785, 9.829417, 3.009877], [0.115785, 9.829417, 6.019754], [0.115785, 9.829417, 9.029631], [2.735962, 9.956781, 3.009877], [2.735962, 9.956781, 6.019754], [2.735962, 9.956781, 9.029631], [4.311138, 0.058715, 1.504938], [4.311138, 0.058715, 4.514815], [4.311138, 0.058715, 7.524692], [1.615019, 3.909708, 1.504938], [1.615019, 3.909708, 4.514815], [1.615019, 3.909708, 7.524692], [1.615019, 3.909708, 10.534569], [4.132336, 4.01775, 1.504938], [4.132336, 4.01775, 4.514815], [4.132336, 4.01775, 7.524692], [-1.324289, 7.877501, 1.504938], [-1.324289, 7.877501, 4.514815], [-1.324289, 7.877501, 7.524692], [-1.324289, 7.877501, 10.534569], [1.308981, 7.993755, 1.504938], [1.308981, 7.993755, 4.514815], [1.308981, 7.993755, 7.524692], [-1.411767, 11.883042, 1.504938], [-1.411767, 11.883042, 4.514815], [-1.411767, 11.883042, 7.524692], [-1.411767, 11.883042, 10.534569], [2.973799, 4.062206, 0.0], [2.973799, 4.062206, 3.009877], [2.973799, 4.062206, 6.019754], [2.973799, 4.062206, 9.029631], [-0.103024, 7.811971, 3.009877], [-0.103024, 7.811971, 6.019754], [-0.103024, 7.811971, 9.029631], [1.385064, 1.917858, 1.504938], [1.385064, 1.917858, 4.514815], [1.385064, 1.917858, 7.524692], [1.520453, 10.008525, 1.504938], [1.520453, 10.008525, 4.514815], [1.520453, 10.008525, 7.524692], [1.520453, 10.008525, 10.534569], [4.359147, 1.108296, 0.0], [4.359147, 1.108296, 3.009877], [4.359147, 1.108296, 6.019754], [4.359147, 1.108296, 9.029631], [-1.46156, 10.830242, 3.009877], [-1.46156, 10.830242, 6.019754], [-1.46156, 10.830242, 9.029631], [-0.025392, 4.829126, 1.504938], [-0.025392, 4.829126, 4.514815], [-0.025392, 4.829126, 7.524692], [2.881826, 6.976373, 1.504938], [2.881826, 6.976373, 4.514815], [2.881826, 6.976373, 7.524692], [2.881826, 6.976373, 10.534569], [0.161857, 1.731198, 12.083348], [0.161857, 1.731198, 15.180905], [0.161857, 1.731198, 18.278462], [2.725198, 1.808885, 12.083348], [2.725198, 1.808885, 15.180905], [2.725198, 1.808885, 18.278462], [2.725198, 1.808885, 0.0], [0.069873, 5.792315, 12.083348], [0.069873, 5.792315, 15.180905], [0.069873, 5.792315, 18.278462], [2.814061, 6.107454, 12.083348], [2.814061, 6.107454, 15.180905], [2.814061, 6.107454, 18.278462], [2.814061, 6.107454, 0.0], [0.158736, 10.090884, 12.083348], [0.158736, 10.090884, 15.180905], [0.158736, 10.090884, 18.278462], [2.722077, 10.168571, 12.083348], [2.722077, 10.168571, 15.180905], [2.722077, 10.168571, 18.278462], [2.722077, 10.168571, 0.0], [4.331696, 0.122377, 10.534569], [4.331696, 0.122377, 13.632126], [4.331696, 0.122377, 16.729683], [4.331696, 0.122377, 19.82724], [1.455444, 3.647594, 13.632126], [1.455444, 3.647594, 16.729683], [1.455444, 3.647594, 19.82724], [4.300313, 3.839782, 10.534569], [4.300313, 3.839782, 13.632126], [4.300313, 3.839782, 16.729683], [4.300313, 3.839782, 19.82724], [-1.416379, 8.059987, 13.632126], [-1.416379, 8.059987, 16.729683], [-1.416379, 8.059987, 19.82724], [1.42849, 8.252175, 10.534569], [1.42849, 8.252175, 13.632126], [1.42849, 8.252175, 16.729683], [1.42849, 8.252175, 19.82724], [-1.447762, 11.777393, 13.632126], [-1.447762, 11.777393, 16.729683], [-1.447762, 11.777393, 19.82724], [2.933658, 3.960176, 12.083348], [2.933658, 3.960176, 15.180905], [2.933658, 3.960176, 18.278462], [-0.049723, 7.939593, 12.083348], [-0.049723, 7.939593, 15.180905], [-0.049723, 7.939593, 18.278462], [-0.049723, 7.939593, 0.0], [1.29418, 1.700767, 10.534569], [1.29418, 1.700767, 13.632126], [1.29418, 1.700767, 16.729683], [1.29418, 1.700767, 19.82724], [1.589755, 10.199002, 13.632126], [1.589755, 10.199002, 16.729683], [1.589755, 10.199002, 19.82724], [4.345031, 0.993304, 12.083348], [4.345031, 0.993304, 15.180905], [4.345031, 0.993304, 18.278462], [-1.461097, 10.906465, 12.083348], [-1.461097, 10.906465, 15.180905], [-1.461097, 10.906465, 18.278462], [-1.461097, 10.906465, 0.0], [0.009934, 4.787924, 10.534569], [0.009934, 4.787924, 13.632126], [0.009934, 4.787924, 16.729683], [0.009934, 4.787924, 19.82724], [2.874, 7.111845, 13.632126], [2.874, 7.111845, 16.729683], [2.874, 7.111845, 19.82724]]}, "structure_after_relaxing_A": {"symbols": ["O", "O", "O", "O", "O", "O", "O", "O", "O", "O", "O", "O", "O", "O", "O", "O", "O", "O", "O", "O", "O", "O", "O", "O", "O", "O", "O", "O", "O", "O", "O", "O", "O", "O", "O", "O", "O", "O", "O", "O", "O", "O", "Al", "Al", "Al", "Al", "Ga", "Ga", "Ga", "Ga", "Ga", "Ga", "Ga", "Ga", "Ga", "Ga", "Ga", "Ga", "Ga", "Ga", "Ga", "Ga", "Ga", "Ga", "Ga", "Ga", "Ga", "Ga", "Ga", "Ga", "O", "O", "O", "O", "O", "O", "O", "O", "O", "O", "O", "O", "O", "O", "O", "O", "O", "O", "O", "O", "O", "O", "O", "O", "O", "O", "O", "O", "O", "O", "O", "O", "O", "O", "O", "O", "O", "O", "O", "O", "O", "O", "In", "In", "In", "In", "In", "In", "In", "Al", "Al", "Al", "Al", "Al", "Al", "Al", "Al", "Al", "Al", "Al", "Al", "Al", "Al", "Ga", "Ga", "Ga", "Ga", "Ga", "Ga", "Ga"], "cell": [[5.809, 0.0, 0.0], [-2.925066, 11.899769, 0.0], [0.0, 0.0, 21.376019]], "positions": [[0.199771, 1.875774, -0.112075], [0.172255, 1.976567, 2.980896], [0.160487, 1.993425, 6.019754], [0.21518, 1.877841, 9.112961], [2.783181, 2.109862, 3.008177], [2.79136, 2.129432, 6.019754], [2.769613, 2.068719, 9.058964], [0.045063, 5.78492, -0.01946], [0.027196, 5.87293, 2.992839], [0.03143, 5.880489, 6.019754], [0.054017, 5.917074, 9.026799], [2.812174, 5.886618, 3.026599], [2.842587, 5.92308, 6.019754], [2.820017, 5.891541, 9.035519], [0.131516, 10.030773, -0.089397], [0.125308, 9.844693, 3.001969], [0.115785, 9.829417, 6.019754], [0.128084, 9.872148, 9.027641], [2.731379, 10.014011, 2.999112], [2.735962, 9.956781, 6.019754], [2.730326, 10.023676, 9.059909], [4.315152, 0.098485, 1.476536], [4.311138, 0.058715, 4.514815], [4.319739, 0.080751, 7.539213], [1.60075, 3.861507, 1.488841], [1.615019, 3.909708, 4.514815], [1.603887, 3.891406, 7.526289], [1.540657, 3.762872, 10.431775], [4.106739, 3.988804, 1.529016], [4.132336, 4.01775, 4.514815], [4.13641, 4.008398, 7.495304], [-1.414095, 7.90795, 1.645968], [-1.324289, 7.877501, 4.514815], [-1.333396, 7.875134, 7.499873], [-1.371099, 7.951572, 10.390574], [1.369005, 8.052904, 1.57286], [1.308981, 7.993755, 4.514815], [1.318617, 8.006198, 7.518609], [-1.418623, 11.828516, 1.423962], [-1.411767, 11.883042, 4.514815], [-1.404699, 11.866844, 7.531048], [-1.422707, 11.848925, 10.625605], [2.934055, 3.987861, 0.051434], [2.960467, 4.028528, 3.031317], [2.973799, 4.062206, 6.019754], [2.951349, 4.000128, 8.95808], [-0.095324, 7.83389, 3.047167], [-0.103024, 7.811971, 6.019754], [-0.086003, 7.871771, 8.969602], [1.371592, 1.851465, 1.44966], [1.385064, 1.917858, 4.514815], [1.37411, 1.880272, 7.551125], [1.5814, 10.082151, 1.451115], [1.520453, 10.008525, 4.514815], [1.529689, 10.045066, 7.540133], [1.571872, 10.104443, 10.607962], [4.355332, 1.083055, -0.080502], [4.361054, 1.105693, 3.003763], [4.359147, 1.108296, 6.019754], [4.365311, 1.101235, 9.075083], [-1.445983, 10.844486, 2.985266], [-1.46156, 10.830242, 6.019754], [-1.450203, 10.859542, 9.073904], [-0.042112, 4.776878, 1.513522], [-0.025392, 4.829126, 4.514815], [-0.028946, 4.840082, 7.529042], [2.859488, 6.929366, 1.525992], [2.881826, 6.976373, 4.514815], [2.879074, 6.965817, 7.52947], [2.87935, 7.028445, 10.481199], [0.167844, 1.813187, 12.106778], [0.161857, 1.731198, 15.180905], [0.160348, 1.791856, 18.271958], [2.746107, 1.870864, 12.072855], [2.725198, 1.808885, 15.180905], [2.736297, 1.842125, 18.286991], [2.758351, 2.05171, -0.05541], [0.033541, 5.730053, 12.078276], [0.069873, 5.792315, 15.180905], [0.000119, 5.729581, 18.309449], [2.826342, 6.134732, 12.096418], [2.814061, 6.107454, 15.180905], [2.764701, 6.098138, 18.252615], [2.813017, 5.914252, -0.033429], [0.137036, 10.033977, 12.133684], [0.158736, 10.090884, 15.180905], [0.154465, 10.057649, 18.277888], [2.76406, 10.105773, 12.164603], [2.722077, 10.168571, 15.180905], [2.731704, 10.155823, 18.257755], [2.758182, 10.107786, -0.113736], [4.321013, 0.111153, 10.621939], [4.333546, 0.117843, 13.633771], [4.331696, 0.122377, 16.729683], [4.325468, 0.083684, 19.751651], [1.484303, 3.661916, 13.619465], [1.455444, 3.647594, 16.729683], [1.53381, 3.732099, 19.925953], [4.211116, 3.945676, 10.325793], [4.296449, 3.819402, 13.614748], [4.300313, 3.839782, 16.729683], [4.169581, 3.918522, 20.035816], [-1.405892, 8.048898, 13.619179], [-1.416379, 8.059987, 16.729683], [-1.458262, 7.98825, 19.830405], [1.359411, 8.086328, 10.460998], [1.404702, 8.235136, 13.623066], [1.42849, 8.252175, 16.729683], [1.410285, 8.189291, 19.830408], [-1.436965, 11.808797, 13.646334], [-1.447762, 11.777393, 16.729683], [-1.424955, 11.836756, 19.791648], [2.978298, 4.024148, 12.018766], [2.933658, 3.960176, 15.180905], [2.96098, 3.992931, 18.326538], [-0.08437, 7.864223, 12.033012], [-0.049723, 7.939593, 15.180905], [-0.06401, 7.882222, 18.293679], [-0.111216, 7.880415, 0.024857], [1.365022, 1.805931, 10.607141], [1.307934, 1.739499, 13.654805], [1.29418, 1.700767, 16.729683], [1.358098, 1.786928, 19.775557], [1.570224, 10.173232, 13.65858], [1.589755, 10.199002, 16.729683], [1.569384, 10.143306, 19.769197], [4.362555, 1.041911, 12.125427], [4.345031, 0.993304, 15.180905], [4.356965, 1.016791, 18.254341], [-1.449583, 10.902725, 12.130794], [-1.461097, 10.906465, 15.180905], [-1.453973, 10.896242, 18.271487], [-1.455826, 10.900231, -0.086281], [0.000659, 4.795445, 10.480621], [0.013775, 4.765696, 13.640465], [0.009934, 4.787924, 16.729683], [-0.024038, 4.724255, 19.875409], [2.868124, 7.126073, 13.64129], [2.874, 7.111845, 16.729683], [2.839388, 7.013812, 19.853748]]}}, "run_times": ["r²SCAN relaxation of a strained layer in the DFT code (20 atoms): 21 s on 16 vCPUs (AMD EPYC).", "r²SCAN bands and permittivity of a strained layer in the DFT code (20 atoms): 108 s on 16 vCPUs (Intel Xeon).", "r²SCAN, HSE06, dielectric-dependent hybrid and spin–orbit levels of a strained layer in the DFT code (20 atoms): 52 s on 16 vCPUs (AMD EPYC).", "r²SCAN relaxation of a strained layer in the DFT code (20 atoms): 64 s on 16 vCPUs (AMD EPYC).", "r²SCAN bands and permittivity of a strained layer in the DFT code (20 atoms): 416 s on 16 vCPUs (AMD EPYC).", "r²SCAN, HSE06, dielectric-dependent hybrid and spin–orbit levels of a strained layer in the DFT code (20 atoms): 196 s on 16 vCPUs (Intel Xeon).", "r²SCAN relaxation of the superlattice (140 atoms): 147 s on 16 vCPUs (Intel Xeon)."]}